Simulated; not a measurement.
{"material": "amorphous Nb₂Si₂O₉ on InGaSb₂", "family": "amorphous insulators on silicon, germanium and other cubic channels", "design": {"channel": "InGaSb2", "host": "Si", "guest": "Nb", "share": 0.5, "nitrogen": 0}, "what": "one periodic stack of amorphous Nb₂Si₂O₉ and InGaSb₂(001), with two interfaces", "formula": "Ga24In24Nb26O129Sb40Si26", "method": "A stack is periodic, with two abrupt interfaces on InGaSb₂(001), and has no native oxide, interlayer, hydrogen or fixed charge. Both of the channel's faces end in Ga and In. The insulator has just enough extra anions to take the electrons of the faces' cut bonds. The channel is an unstrained, ordered cell of eight atoms, and not a random alloy. The insulator was melted and quenched between the faces by the learned potential PET-MAD, with every mass set to 25 u, under restraints that keep the channel whole, its back bonds free of anions, the anions apart and the film unpolarised. Then r²SCAN relaxed it for up to about eight steps at one k-point, with the channel's inner planes held, and lined up the two sides by the potentials at their atoms. The insulator's edges are medians over 6 cells of the glass alone, which PET-MAD quenched and r²SCAN relaxed. They are from PBE0 with 1/ε∞ of exact exchange, in one snapshot of PET-MAD's zero-point and 300 K vibrations. The channel's edges are HSE06's at r²SCAN's lattice, with the valence edge raised as spin–orbit coupling raises r²SCAN's. The code is our DFT code, but for the channel's lattice and spin–orbit shift and the glass's ε∞, which are VASP's.", "check_against_measurements": {"summary": "This method failed its check, against internal photoemission from one group on 12 channels and photoemission from seven groups on silicon. Between channels, a change in the insulator's conduction edge over the channel's valence edge was 0.68 eV off (root mean square), where 0.5 was allowed and predicting no change gives 0.70. A change of insulator was 0.69 eV off for electrons, against 0.64, and 0.87 for holes, against 0.92. Without silica, both were about twice as far off as predicting no change. Against internal photoemission, the conduction edges of insulators other than silica lay 0.5 eV too low on silicon, on average, and 0.5 eV too high on germanium. Barriers for holes were 0.7 eV too high on average, and Al₂O₃'s and HfO₂'s on silicon 0.9 to 2.3 eV too high. Nine of the alloy channels weren't compared, SiGe among them. The channel's gap, which the barrier for electrons subtracts, is unchecked, as are the density, the permittivity and the bonds.", "properties": {}}, "caveats": ["The potential feels no long-range field, and it sets where the ions near the interface end up, and so the interface's dipole. Melting eight pairs again in r²SCAN moved their mean barriers by up to 0.7 eV, and the standard errors leave that out.", "A stack has a gap if r²SCAN gives it over 0.3 eV at its one k-point. The others are averaged in, and the mean is unsound if they are the majority.", "By our own rule, a cell is partly crystallised if its cations' strongest Bragg peak is over half a perfect crystal's. Glassy ones have 0.15 to 0.4 of it, and some lie between.", "The hybrid's gaps of these glasses can miss those of real films by about 2 eV either way. Silica's is 9.9 eV against a measured 8.9 (Afanas'ev and Stesmans, 2000)."], "caution": "Some of these results are doubtful; see the notes after them.", "this_stack": {"electron_barrier_ev": 2.273, "hole_barrier_ev": 4.305, "r2scan_gap_at_one_k_point_ev": 0.592}, "mean_of_all_stacks": {"electron_barrier_ev": 2.028, "hole_barrier_ev": 4.547, "percent_with_a_gap": 90.0}, "partly_crystallised": false, "strongest_bragg_peak_of_the_cations": 0.132, "mean_atom_of_the_channel_faces": {"bonds_to_insulator_anions": 2.25, "bonds_to_insulator_cations": 0.188, "bonds_along_the_face": 0.0, "share_with_under_four_bonds": 0.062}, "largest_force_left_ev_angstrom": 0.336, "quench_ps": 13.8, "structure_from_learned_potential": {"lattice_angstrom": [[12.697, 0.0, 0.0], [0.0, 12.697, 0.0], [0.0, 0.0, 34.71]], "sites_fractional": [["Ga", 0.9975, 0.9884, 0.4468], ["In", 0.1835, 0.1846, 0.4608], ["Ga", 0.0216, 0.4971, 0.4637], ["In", 0.2754, 0.7495, 0.4606], ["Ga", 0.5209, 0.0197, 0.4547], ["In", 0.7177, 0.2416, 0.4473], ["Ga", 0.4426, 0.5523, 0.4662], ["In", 0.7101, 0.7091, 0.4572], ["Sb", 0.0997, 0.3549, 0.4141], ["Sb", 0.3753, 0.1273, 0.4156], ["Sb", 0.1254, 0.8633, 0.4094], ["Sb", 0.3685, 0.629, 0.4032], ["Sb", 0.5952, 0.3889, 0.4111], ["Sb", 0.8709, 0.1182, 0.4088], ["Sb", 0.6111, 0.8679, 0.4119], ["Sb", 0.888, 0.6182, 0.4164], ["Ga", 0.989, 0.2405, 0.3645], ["In", 0.2505, 0.9987, 0.3662], ["Ga", 0.9964, 0.7484, 0.3668], ["In", 0.2357, 0.4826, 0.3666], ["Ga", 0.4998, 0.2534, 0.3667], ["In", 0.7429, 0.9897, 0.3645], ["Ga", 0.4984, 0.7509, 0.3639], ["In", 0.7492, 0.4933, 0.3681], ["Sb", 0.1164, 0.125, 0.3201], ["Sb", 0.3836, 0.375, 0.3201], ["Sb", 0.1164, 0.625, 0.3201], ["Sb", 0.3836, 0.875, 0.3201], ["Sb", 0.6164, 0.125, 0.3201], ["Sb", 0.8836, 0.375, 0.3201], ["Sb", 0.6164, 0.625, 0.3201], ["Sb", 0.8836, 0.875, 0.3201], ["Ga", 0.0, 0.0, 0.2744], ["In", 0.25, 0.25, 0.2744], ["Ga", 0.0, 0.5, 0.2744], ["In", 0.25, 0.75, 0.2744], ["Ga", 0.5, 0.0, 0.2744], ["In", 0.75, 0.25, 0.2744], ["Ga", 0.5, 0.5, 0.2744], ["In", 0.75, 0.75, 0.2744], ["Sb", 0.1164, 0.375, 0.2286], ["Sb", 0.3836, 0.125, 0.2286], ["Sb", 0.1164, 0.875, 0.2286], ["Sb", 0.3836, 0.625, 0.2286], ["Sb", 0.6164, 0.375, 0.2286], ["Sb", 0.8836, 0.125, 0.2286], ["Sb", 0.6164, 0.875, 0.2286], ["Sb", 0.8836, 0.625, 0.2286], ["Ga", 0.0, 0.25, 0.1829], ["In", 0.25, 0.0, 0.1829], ["Ga", 0.0, 0.75, 0.1829], ["In", 0.25, 0.5, 0.1829], ["Ga", 0.5, 0.25, 0.1829], ["In", 0.75, 0.0, 0.1829], ["Ga", 0.5, 0.75, 0.1829], ["In", 0.75, 0.5, 0.1829], ["Sb", 0.1164, 0.125, 0.1372], ["Sb", 0.3836, 0.375, 0.1372], ["Sb", 0.1164, 0.625, 0.1372], ["Sb", 0.3836, 0.875, 0.1372], ["Sb", 0.6164, 0.125, 0.1372], ["Sb", 0.8836, 0.375, 0.1372], ["Sb", 0.6164, 0.625, 0.1372], ["Sb", 0.8836, 0.875, 0.1372], ["Ga", 0.9931, 0.0074, 0.0921], ["In", 0.2415, 0.257, 0.0919], ["Ga", 0.9919, 0.5041, 0.0929], ["In", 0.2616, 0.7421, 0.0921], ["Ga", 0.4953, 0.0069, 0.0915], ["In", 0.7543, 0.2434, 0.0874], ["Ga", 0.4945, 0.5075, 0.0928], ["In", 0.74, 0.7606, 0.0913], ["Sb", 0.1075, 0.3805, 0.0454], ["Sb", 0.3752, 0.1364, 0.0465], ["Sb", 0.1349, 0.8905, 0.0551], ["Sb", 0.4158, 0.6522, 0.0441], ["Sb", 0.6015, 0.3779, 0.0482], ["Sb", 0.9155, 0.1445, 0.0427], ["Sb", 0.6357, 0.9152, 0.047], ["Sb", 0.8859, 0.6388, 0.0497], ["Ga", 0.0788, 0.2668, 0.9794], ["In", 0.251, 0.0044, 0.9999], ["Ga", 0.0287, 0.7613, 0.0137], ["In", 0.2732, 0.5078, 0.0193], ["Ga", 0.4581, 0.2847, 0.0016], ["In", 0.7948, 0.0231, 0.9938], ["Ga", 0.5096, 0.8464, 0.9944], ["In", 0.7273, 0.525, 0.0121], ["O", 0.105, 0.3617, 0.8735], ["Si", 0.7137, 0.7155, 0.85], ["Si", 0.7946, 0.6101, 0.9287], ["O", 0.8162, 0.3863, 0.5578], ["Nb", 0.3556, 0.3718, 0.713], ["O", 0.4389, 0.4111, 0.4787], ["O", 0.4359, 0.4463, 0.8298], ["O", 0.0771, 0.607, 0.683], ["O", 0.7989, 0.998, 0.6129], ["O", 0.1155, 0.9574, 0.5445], ["O", 0.2765, 0.6736, 0.6988], ["O", 0.5022, 0.2379, 0.9547], ["O", 0.8272, 0.6265, 0.6392], ["Nb", 0.0817, 0.3413, 0.7234], ["O", 0.385, 0.9172, 0.9835], ["Si", 0.1519, 0.6672, 0.587], ["Si", 0.9034, 0.1833, 0.6821], ["O", 0.5471, 0.453, 0.5416], ["Nb", 0.9221, 0.0058, 0.8955], ["O", 0.8568, 0.0313, 0.8456], ["Nb", 0.8981, 0.7309, 0.6114], ["O", 0.1199, 0.6795, 0.9828], ["Si", 0.1235, 0.892, 0.6945], ["Nb", 0.3761, 0.0622, 0.7818], ["O", 0.9741, 0.8348, 0.7813], ["Nb", 0.2665, 0.1155, 0.6857], ["Si", 0.374, 0.6029, 0.7123], ["O", 0.6819, 0.1125, 0.7412], ["O", 0.3204, 0.9112, 0.5401], ["O", 0.0683, 0.6677, 0.7539], ["Si", 0.0886, 0.7864, 0.7683], ["Nb", 0.6303, 0.192, 0.9356], ["O", 0.3058, 0.3706, 0.9015], ["O", 0.1763, 0.7948, 0.5025], ["O", 0.5755, 0.209, 0.6496], ["O", 0.5171, 0.8295, 0.9415], ["O", 0.5729, 0.6026, 0.4849], ["O", 0.8113, 0.3081, 0.4876], ["Si", 0.0062, 0.5968, 0.7216], ["Si", 0.817, 0.0679, 0.5739], ["O", 0.3038, 0.7556, 0.941], ["O", 0.9733, 0.2882, 0.6901], ["Nb", 0.3366, 0.5406, 0.8096], ["O", 0.1375, 0.7669, 0.899], ["O", 0.4965, 0.9971, 0.5086], ["Si", 0.2174, 0.2987, 0.8784], ["Si", 0.2008, 0.8612, 0.5405], ["Nb", 0.9192, 0.9512, 0.6503], ["O", 0.1652, 0.2036, 0.705], ["O", 0.4597, 0.2241, 0.5174], ["O", 0.3315, 0.1144, 0.6344], ["O", 0.7534, 0.6276, 0.8186], ["O", 0.242, 0.1315, 0.788], ["O", 0.5574, 0.9376, 0.8397], ["O", 0.3417, 0.5498, 0.7552], ["O", 0.6396, 0.6277, 0.5569], ["O", 0.3419, 0.0582, 0.7253], ["Nb", 0.8707, 0.9133, 0.8109], ["O", 0.8373, 0.8178, 0.6552], ["Si", 0.2373, 0.5325, 0.5165], ["O", 0.3901, 0.9214, 0.7946], ["Si", 0.179, 0.6734, 0.6688], ["Si", 0.8284, 0.413, 0.5121], ["O", 0.5612, 0.9719, 0.6603], ["Nb", 0.6718, 0.9009, 0.6483], ["O", 0.7775, 0.8203, 0.8339], ["O", 0.5333, 0.4559, 0.9063], ["Si", 0.2782, 0.405, 0.9459], ["O", 0.7562, 0.671, 0.8903], ["Si", 0.4284, 0.8864, 0.5168], ["Si", 0.1675, 0.0898, 0.9254], ["O", 0.6715, 0.3454, 0.6948], ["O", 0.1852, 0.9927, 0.678], ["O", 0.5221, 0.755, 0.7813], ["O", 0.6367, 0.2995, 0.7725], ["O", 0.9839, 0.8758, 0.6132], ["O", 0.7648, 0.8753, 0.9708], ["O", 0.6341, 0.13, 0.817], ["Si", 0.2279, 0.2584, 0.7906], ["Si", 0.5731, 0.675, 0.7503], ["Si", 0.0146, 0.0027, 0.5216], ["O", 0.4824, 0.6657, 0.7164], ["O", 0.1611, 0.781, 0.8078], ["O", 0.5445, 0.2449, 0.8777], ["Si", 0.6239, 0.5416, 0.5229], ["O", 0.7318, 0.3018, 0.9253], ["Si", 0.7847, 0.0464, 0.7293], ["Nb", 0.4741, 0.8165, 0.8286], ["O", 0.453, 0.0178, 0.9033], ["Nb", 0.4537, 0.1871, 0.6184], ["O", 0.7074, 0.8045, 0.5057], ["O", 0.8683, 0.5057, 0.9166], ["O", 0.6889, 0.5404, 0.6989], ["O", 0.0048, 0.6525, 0.8459], ["O", 0.1538, 0.5245, 0.4816], ["O", 0.4937, 0.3919, 0.7314], ["O", 0.2105, 0.1836, 0.8978], ["O", 0.3775, 0.5003, 0.6845], ["O", 0.4178, 0.1085, 0.8328], ["O", 0.185, 0.5852, 0.5539], ["Si", 0.6138, 0.1743, 0.7735], ["O", 0.4225, 0.3006, 0.5889], ["O", 0.8339, 0.4006, 0.9933], ["Nb", 0.8515, 0.3731, 0.9436], ["O", 0.112, 0.5618, 0.9029], ["O", 0.9526, 0.927, 0.4915], ["Nb", 0.6366, 0.4251, 0.7388], ["O", 0.6499, 0.7604, 0.6646], ["O", 0.6894, 0.4199, 0.8465], ["O", 0.7035, 0.5674, 0.956], ["O", 0.1458, 0.7956, 0.6658], ["O", 0.9651, 0.2852, 0.9458], ["O", 0.6445, 0.8697, 0.5946], ["O", 0.7123, 0.0525, 0.5462], ["O", 0.4924, 0.143, 0.7636], ["Nb", 0.3961, 0.8975, 0.9238], ["O", 0.97, 0.8541, 0.9799], ["O", 0.3345, 0.6057, 0.499], ["O", 0.5888, 0.5531, 0.7659], ["O", 0.7879, 0.2057, 0.6645], ["O", 0.9961, 0.8992, 0.8491], ["O", 0.3118, 0.321, 0.7637], ["O", 0.289, 0.4189, 0.5311], ["Nb", 0.0706, 0.5019, 0.858], ["O", 0.3853, 0.8329, 0.8728], ["O", 0.1911, 0.7854, 0.5777], ["O", 0.8836, 0.1264, 0.7239], ["O", 0.2558, 0.2922, 0.8343], ["O", 0.9398, 0.4677, 0.5042], ["O", 0.6513, 0.2526, 0.5496], ["O", 0.932, 0.4601, 0.8361], ["O", 0.2098, 0.6312, 0.6267], ["O", 0.7336, 0.5004, 0.5047], ["O", 0.8925, 0.8665, 0.9105], ["O", 0.6482, 0.0816, 0.9003], ["O", 0.5073, 0.8083, 0.5398], ["Nb", 0.6519, 0.7762, 0.5531], ["O", 0.0246, 0.6653, 0.5934], ["O", 0.1532, 0.8596, 0.7387], ["O", 0.3678, 0.2592, 0.6813], ["O", 0.1978, 0.4058, 0.7045], ["O", 0.59, 0.7354, 0.852], ["O", 0.4039, 0.8466, 0.4736], ["O", 0.8567, 0.072, 0.9335], ["O", 0.2715, 0.5342, 0.9519], ["O", 0.1903, 0.5217, 0.8259], ["O", 0.0106, 0.4726, 0.7345], ["Nb", 0.4309, 0.3621, 0.5295], ["O", 0.3753, 0.6653, 0.8259], ["O", 0.1366, 0.1342, 0.9686], ["O", 0.8104, 0.7553, 0.5719], ["O", 0.2499, 0.9956, 0.9358], ["O", 0.7023, 0.3399, 0.6172], ["O", 0.508, 0.1008, 0.5792], ["Nb", 0.1955, 0.6664, 0.9384], ["O", 0.959, 0.0992, 0.6535], ["O", 0.8115, 0.9728, 0.7673], ["O", 0.0641, 0.0447, 0.9031], ["Nb", 0.5465, 0.0779, 0.8582], ["O", 0.6854, 0.7203, 0.7364], ["Nb", 0.0746, 0.7757, 0.852], ["O", 0.8701, 0.6937, 0.9508], ["Nb", 0.7534, 0.664, 0.6891], ["Si", 0.684, 0.275, 0.6569], ["Si", 0.749, 0.2944, 0.5774], ["O", 0.9286, 0.0465, 0.5522], ["Nb", 0.5866, 0.1264, 0.5319], ["O", 0.9993, 0.9173, 0.6953], ["Nb", 0.5453, 0.3879, 0.8643], ["O", 0.1111, 0.2958, 0.7752], ["O", 0.773, 0.9788, 0.6897], ["Si", 0.8693, 0.8217, 0.9543], ["O", 0.7799, 0.4465, 0.7686], ["O", 0.0657, 0.0867, 0.4872], ["Nb", 0.794, 0.4866, 0.8179], ["O", 0.889, 0.6421, 0.7155], ["O", 0.165, 0.3559, 0.953], ["O", 0.8205, 0.1917, 0.5847], ["O", 0.6185, 0.124, 0.4755], ["O", 0.6768, 0.1331, 0.9795], ["O", 0.356, 0.3796, 0.9827]]}, "structure_after_r2scan": {"lattice_angstrom": [[12.697, 0.0, 0.0], [0.0, 12.697, 0.0], [0.0, 0.0, 34.71]], "sites_fractional": [["Ga", 0.0006, 0.9892, 0.4434], ["In", 0.1885, 0.1871, 0.4564], ["Ga", 0.0155, 0.5003, 0.4656], ["In", 0.2743, 0.7494, 0.4619], ["Ga", 0.5195, 0.0218, 0.4551], ["In", 0.7214, 0.2428, 0.4489], ["Ga", 0.4419, 0.5528, 0.4658], ["In", 0.7096, 0.7159, 0.4601], ["Sb", 0.0955, 0.3575, 0.4147], ["Sb", 0.3772, 0.1293, 0.4148], ["Sb", 0.1271, 0.8602, 0.4093], ["Sb", 0.3681, 0.6314, 0.4036], ["Sb", 0.5977, 0.3886, 0.412], ["Sb", 0.8717, 0.1214, 0.4094], ["Sb", 0.6097, 0.8693, 0.4129], ["Sb", 0.886, 0.6235, 0.4185], ["Ga", 0.9894, 0.2413, 0.3639], ["In", 0.2502, 0.9982, 0.3661], ["Ga", 0.9959, 0.7484, 0.3664], ["In", 0.2363, 0.4828, 0.3673], ["Ga", 0.5034, 0.2567, 0.3659], ["In", 0.7435, 0.9904, 0.3652], ["Ga", 0.4988, 0.7514, 0.3638], ["In", 0.7507, 0.495, 0.3689], ["Sb", 0.1164, 0.125, 0.3201], ["Sb", 0.3836, 0.375, 0.3201], ["Sb", 0.1164, 0.625, 0.3201], ["Sb", 0.3836, 0.875, 0.3201], ["Sb", 0.6164, 0.125, 0.3201], ["Sb", 0.8836, 0.375, 0.3201], ["Sb", 0.6164, 0.625, 0.3201], ["Sb", 0.8836, 0.875, 0.3201], ["Ga", 0.0, 0.0, 0.2744], ["In", 0.25, 0.25, 0.2744], ["Ga", 0.0, 0.5, 0.2744], ["In", 0.25, 0.75, 0.2744], ["Ga", 0.5, 0.0, 0.2744], ["In", 0.75, 0.25, 0.2744], ["Ga", 0.5, 0.5, 0.2744], ["In", 0.75, 0.75, 0.2744], ["Sb", 0.1164, 0.375, 0.2286], ["Sb", 0.3836, 0.125, 0.2286], ["Sb", 0.1164, 0.875, 0.2286], ["Sb", 0.3836, 0.625, 0.2286], ["Sb", 0.6164, 0.375, 0.2286], ["Sb", 0.8836, 0.125, 0.2286], ["Sb", 0.6164, 0.875, 0.2286], ["Sb", 0.8836, 0.625, 0.2286], ["Ga", 0.0, 0.25, 0.1829], ["In", 0.25, 0.0, 0.1829], ["Ga", 0.0, 0.75, 0.1829], ["In", 0.25, 0.5, 0.1829], ["Ga", 0.5, 0.25, 0.1829], ["In", 0.75, 0.0, 0.1829], ["Ga", 0.5, 0.75, 0.1829], ["In", 0.75, 0.5, 0.1829], ["Sb", 0.1164, 0.125, 0.1372], ["Sb", 0.3836, 0.375, 0.1372], ["Sb", 0.1164, 0.625, 0.1372], ["Sb", 0.3836, 0.875, 0.1372], ["Sb", 0.6164, 0.125, 0.1372], ["Sb", 0.8836, 0.375, 0.1372], ["Sb", 0.6164, 0.625, 0.1372], ["Sb", 0.8836, 0.875, 0.1372], ["Ga", 0.9946, 0.0061, 0.0919], ["In", 0.2455, 0.2532, 0.0915], ["Ga", 0.9953, 0.5005, 0.0925], ["In", 0.2617, 0.7427, 0.0922], ["Ga", 0.4996, 0.0037, 0.091], ["In", 0.7576, 0.2396, 0.0868], ["Ga", 0.5001, 0.5038, 0.0917], ["In", 0.7428, 0.7579, 0.0914], ["Sb", 0.1079, 0.3726, 0.0441], ["Sb", 0.3791, 0.1312, 0.0452], ["Sb", 0.1339, 0.8878, 0.0536], ["Sb", 0.4125, 0.6478, 0.0428], ["Sb", 0.6055, 0.3739, 0.0452], ["Sb", 0.9108, 0.1317, 0.0393], ["Sb", 0.6319, 0.9021, 0.0448], ["Sb", 0.8883, 0.6355, 0.0488], ["Ga", 0.0787, 0.2531, 0.9789], ["In", 0.2517, 0.0006, 0.9991], ["Ga", 0.0349, 0.7501, 0.0133], ["In", 0.2722, 0.5002, 0.0173], ["Ga", 0.4635, 0.2765, 0.9996], ["In", 0.7907, 0.9957, 0.9923], ["Ga", 0.4942, 0.8207, 0.9978], ["In", 0.7491, 0.506, 0.0094], ["O", 0.1003, 0.3497, 0.8744], ["Si", 0.7158, 0.6922, 0.8477], ["Si", 0.8275, 0.5809, 0.9204], ["O", 0.8065, 0.3961, 0.5607], ["Nb", 0.3497, 0.3479, 0.7107], ["O", 0.4375, 0.4113, 0.4791], ["O", 0.4286, 0.4318, 0.8292], ["O", 0.076, 0.575, 0.6836], ["O", 0.8232, 0.9969, 0.6045], ["O", 0.1113, 0.9566, 0.5446], ["O", 0.2689, 0.6564, 0.6996], ["O", 0.5092, 0.2277, 0.9531], ["O", 0.8352, 0.6059, 0.6391], ["Nb", 0.0792, 0.3153, 0.7223], ["O", 0.3817, 0.9067, 0.9838], ["Si", 0.1504, 0.6651, 0.5869], ["Si", 0.901, 0.1641, 0.6806], ["O", 0.5425, 0.4566, 0.5424], ["Nb", 0.9248, 0.9899, 0.8929], ["O", 0.8472, 0.0138, 0.8454], ["Nb", 0.896, 0.7173, 0.6107], ["O", 0.1275, 0.6627, 0.9845], ["Si", 0.1044, 0.8722, 0.6968], ["Nb", 0.3748, 0.0391, 0.7814], ["O", 0.9567, 0.8026, 0.7825], ["Nb", 0.2606, 0.0875, 0.6837], ["Si", 0.3646, 0.5832, 0.7135], ["O", 0.6795, 0.0979, 0.7401], ["O", 0.3156, 0.9136, 0.5412], ["O", 0.0607, 0.6419, 0.7543], ["Si", 0.0739, 0.7601, 0.7702], ["Nb", 0.6368, 0.1791, 0.9347], ["O", 0.303, 0.3592, 0.8999], ["O", 0.1744, 0.792, 0.5041], ["O", 0.5726, 0.1889, 0.6482], ["O", 0.5138, 0.8134, 0.9443], ["O", 0.568, 0.6078, 0.4862], ["O", 0.8039, 0.318, 0.4905], ["Si", 0.0035, 0.5674, 0.722], ["Si", 0.8261, 0.0765, 0.5685], ["O", 0.3049, 0.7446, 0.9404], ["O", 0.9675, 0.2703, 0.6894], ["Nb", 0.3267, 0.5251, 0.8107], ["O", 0.135, 0.758, 0.8996], ["O", 0.4923, 0.0004, 0.5085], ["Si", 0.2138, 0.2876, 0.877], ["Si", 0.1974, 0.8607, 0.5417], ["Nb", 0.9078, 0.9391, 0.6467], ["O", 0.162, 0.1809, 0.7017], ["O", 0.4589, 0.2258, 0.5179], ["O", 0.3294, 0.0903, 0.6335], ["O", 0.7496, 0.6118, 0.813], ["O", 0.2409, 0.1077, 0.7897], ["O", 0.5597, 0.9169, 0.8396], ["O", 0.3317, 0.5306, 0.7563], ["O", 0.6259, 0.6351, 0.5592], ["O", 0.3373, 0.0417, 0.7247], ["Nb", 0.8634, 0.897, 0.8101], ["O", 0.8266, 0.8045, 0.6532], ["Si", 0.2362, 0.5313, 0.5164], ["O", 0.3918, 0.8985, 0.7942], ["Si", 0.1698, 0.6535, 0.6701], ["Si", 0.8223, 0.4227, 0.515], ["O", 0.5449, 0.9033, 0.6769], ["Nb", 0.6586, 0.8575, 0.6561], ["O", 0.7766, 0.802, 0.8354], ["O", 0.5354, 0.4347, 0.9037], ["Si", 0.2791, 0.3931, 0.9447], ["O", 0.7658, 0.6362, 0.8854], ["Si", 0.425, 0.8904, 0.5185], ["Si", 0.1694, 0.0777, 0.9237], ["O", 0.6718, 0.3101, 0.6978], ["O", 0.1798, 0.9641, 0.68], ["O", 0.531, 0.7326, 0.7818], ["O", 0.6247, 0.2792, 0.7754], ["O", 0.9826, 0.8556, 0.6144], ["O", 0.779, 0.8474, 0.9662], ["O", 0.6343, 0.1052, 0.8159], ["Si", 0.2257, 0.2346, 0.7895], ["Si", 0.5714, 0.6525, 0.7487], ["Si", 0.0203, 0.0057, 0.5176], ["O", 0.4738, 0.6449, 0.7176], ["O", 0.1439, 0.7547, 0.8102], ["O", 0.5456, 0.2284, 0.875], ["Si", 0.6168, 0.549, 0.5247], ["O", 0.742, 0.2866, 0.9263], ["Si", 0.7793, 0.0284, 0.7276], ["Nb", 0.4775, 0.7953, 0.8288], ["O", 0.4574, 0.0011, 0.9029], ["Nb", 0.4456, 0.1774, 0.6183], ["O", 0.7009, 0.8088, 0.5098], ["O", 0.9101, 0.4842, 0.9075], ["O", 0.684, 0.5042, 0.6966], ["O", 0.9898, 0.6421, 0.8526], ["O", 0.15, 0.5228, 0.4824], ["O", 0.4885, 0.3691, 0.729], ["O", 0.2108, 0.1722, 0.8962], ["O", 0.3693, 0.4815, 0.6854], ["O", 0.4191, 0.0871, 0.8318], ["O", 0.1887, 0.5858, 0.5541], ["Si", 0.6098, 0.1525, 0.7734], ["O", 0.4147, 0.2919, 0.5901], ["O", 0.8572, 0.3812, 0.9941], ["Nb", 0.8605, 0.3631, 0.9428], ["O", 0.1204, 0.5537, 0.9024], ["O", 0.9579, 0.9279, 0.4886], ["Nb", 0.6308, 0.3976, 0.7387], ["O", 0.6485, 0.7092, 0.658], ["O", 0.6892, 0.4063, 0.8443], ["O", 0.7534, 0.511, 0.9483], ["O", 0.121, 0.77, 0.6702], ["O", 0.9689, 0.2685, 0.9432], ["O", 0.6436, 0.8722, 0.6017], ["O", 0.7153, 0.0588, 0.5442], ["O", 0.49, 0.1189, 0.7627], ["Nb", 0.3972, 0.8825, 0.9246], ["O", 0.985, 0.8337, 0.975], ["O", 0.333, 0.6033, 0.4988], ["O", 0.588, 0.5302, 0.7639], ["O", 0.7862, 0.1821, 0.6613], ["O", 0.9968, 0.8985, 0.8433], ["O", 0.3097, 0.2914, 0.761], ["O", 0.2865, 0.4172, 0.5312], ["Nb", 0.0598, 0.4894, 0.8609], ["O", 0.3923, 0.8155, 0.8731], ["O", 0.1875, 0.7851, 0.5793], ["O", 0.8789, 0.1073, 0.7223], ["O", 0.249, 0.2796, 0.8323], ["O", 0.9351, 0.475, 0.507], ["O", 0.6472, 0.2555, 0.5513], ["O", 0.9322, 0.4492, 0.83], ["O", 0.2044, 0.6249, 0.6269], ["O", 0.7302, 0.5131, 0.508], ["O", 0.9134, 0.8439, 0.9055], ["O", 0.6519, 0.0691, 0.8988], ["O", 0.5041, 0.8196, 0.5446], ["Nb", 0.6464, 0.782, 0.5572], ["O", 0.0227, 0.657, 0.591], ["O", 0.1323, 0.8403, 0.7413], ["O", 0.3663, 0.2402, 0.6771], ["O", 0.194, 0.3824, 0.7033], ["O", 0.5927, 0.7134, 0.8533], ["O", 0.4034, 0.8435, 0.4762], ["O", 0.8573, 0.0422, 0.933], ["O", 0.2744, 0.5227, 0.9508], ["O", 0.1808, 0.5087, 0.828], ["O", 0.0098, 0.4448, 0.7359], ["Nb", 0.4287, 0.3635, 0.5294], ["O", 0.3714, 0.6505, 0.8249], ["O", 0.1417, 0.1219, 0.9673], ["O", 0.8038, 0.7453, 0.5732], ["O", 0.2525, 0.984, 0.9337], ["O", 0.7003, 0.3301, 0.6203], ["O", 0.5046, 0.0963, 0.5784], ["Nb", 0.1968, 0.655, 0.9383], ["O", 0.9626, 0.0829, 0.6533], ["O", 0.8053, 0.9532, 0.7653], ["O", 0.0649, 0.0344, 0.9015], ["Nb", 0.5475, 0.0583, 0.8582], ["O", 0.6808, 0.6962, 0.731], ["Nb", 0.0599, 0.766, 0.8552], ["O", 0.8865, 0.6716, 0.9445], ["Nb", 0.7519, 0.6247, 0.6868], ["Si", 0.6817, 0.2526, 0.6568], ["Si", 0.7459, 0.2968, 0.5784], ["O", 0.934, 0.0655, 0.5439], ["Nb", 0.5855, 0.1288, 0.532], ["O", 0.984, 0.9073, 0.6948], ["Nb", 0.5447, 0.3701, 0.8609], ["O", 0.1083, 0.2664, 0.7735], ["O", 0.7621, 0.9627, 0.6876], ["Si", 0.8854, 0.7997, 0.9494], ["O", 0.7764, 0.4196, 0.7663], ["O", 0.0785, 0.0834, 0.4832], ["Nb", 0.7926, 0.4701, 0.8141], ["O", 0.8845, 0.6074, 0.7156], ["O", 0.1666, 0.3438, 0.9533], ["O", 0.8247, 0.1981, 0.5823], ["O", 0.6166, 0.1266, 0.4759], ["O", 0.6797, 0.1147, 0.9778], ["O", 0.3591, 0.3682, 0.9808]]}, "definitions": "The barrier for holes is the channel's valence edge less the insulator's, and that for electrons is the insulator's conduction edge less the channel's. By our own rule, the glass's valence edge passes over one filled level for every 20 anions, which in oxides usually puts it 0.2 to 0.7 eV under the highest, and with nitrogen can put it further. Its conduction edge passes over up to as many empty levels that are spread over fewer than ten atoms.", "notes_on_the_results": {"caveats": ["The channel has next to no gap in this calculation, and any that the real one has would lower the barrier for electrons."]}, "run_times": ["r²SCAN and HSE06 on the channel's crystal in our DFT code (8 atoms): 296 s on 16 vCPUs (Intel Xeon).", "melt, quench and vibrations of the glass with PET-MAD, 6 runs (104 atoms): 958 to 1,610 s each on 4 vCPUs (AMD EPYC, Intel Xeon).", "r²SCAN relaxation of the glass in our DFT code, 6 runs (104 atoms): 196 to 941 s each on 16 vCPUs (AMD EPYC, Intel Xeon).", "levels of the glass in our DFT code, once with HSE06 and twice with dielectric-dependent PBE0, 6 runs (104 atoms): 243 to 630 s each on 16 vCPUs (AMD EPYC, Intel Xeon).", "melt and quench of the insulator on the channel with PET-MAD, 10 runs (269 atoms): 855 to 1,498 s each on 16 vCPUs (AMD EPYC, Intel Xeon).", "r²SCAN relaxation of the stack in our DFT code, 10 runs (269 atoms): 431 to 799 s each on 16 vCPUs (AMD EPYC, Intel Xeon)."]}